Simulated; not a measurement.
{"formula": "K2ScTe3O12", "space_group": "R-3m", "property": "plasma frequency and Fermi velocity", "method": {"name": "r²SCAN", "program": "The DFT code and BoltzTraP2 26.3.1", "known_error": "In our tests on 28 metals, its plasma frequencies missed the measured ones by 13% in the median and were mostly too high, most of all in the magnets Fe and FeSn, at 1.7 and 2.6 times the measured."}, "notes": ["BoltzTraP2 interpolated the bands from 231 irreducible k-points. The sums over the Fermi surface are at 300 K, without spin–orbit coupling. The plasma frequency is Drude's, unscreened. All electrons are taken to have one mean free path λ, which isn't calculated. Correlations that make electrons heavier are left out.", "These are the figures of the magnetic order that is given, and can change much with that order.", "The remaining notes are on the crystal's structure and ground state.", "Without a U, r²SCAN can turn an insulating oxide or halide with moments into a metal.", "r²SCAN can give a metal moments that are too large, or that the real one lacks, and can choose the wrong order."], "structure": {"cell": {"a": 7.249, "c": 17.83}, "sites": [["K", "6c", 0, 0, 0.3691], ["Sc", "3a", 0, 0, 0], ["Te", "9d", 0.5, 0, 0.5], ["O", "18h", 0.1318, 0.8682, 0.187], ["O", "18h", 0.1379, 0.8621, 0.9357]], "relaxed_in": "r²SCAN", "starting_structure": "a calculated one from the Alexandria database"}, "values": {"plasma_frequency_eV": 1.07, "rms_fermi_velocity_1e5_m_per_s": 1.47, "resistivity_times_mean_free_path_1e-16_ohm_m2": 66.0, "lowest_plasma_frequency_eV": 0.75, "highest_plasma_frequency_eV": 1.51, "resistivity_times_mean_free_path_along_best_axis_1e-16_ohm_m2": 35.6, "resistivity_times_mean_free_path_along_worst_axis_1e-16_ohm_m2": 115, "spin_polarisation_of_current_percent": -100}, "ground_state": {"method": "r²SCAN", "program": "dft", "energy_above_hull_meV_per_atom": 38, "magnetic_order": "ferromagnetic"}, "notes_on_the_results": {"notes": ["The plasma frequency is 0.75 eV in the ab plane and 1.51 along c, with a root mean square of 1.07.", "The resistivity times λ is 115 × 10⁻¹⁶ Ω m² in the ab plane and 35.6 along c, with a harmonic mean of 66.0.", "The mean plasma frequency is 0.01 eV for the majority spin and 1.07 eV for the minority spin, which add in squares. In these sums the two spins have 0.00 and 0.30 states per eV and atom. With one relaxation time, the current's spin polarisation is 100%, in favour of the minority spin.", "The remaining notes are on the crystal's structure and ground state.", "The ground state's Fermi level lies about 0.2 eV below a gap of about 2.4 eV, with 1 hole between them for every 18 atoms."]}, "run_times": {"this_property": ["r²SCAN single point with band energies, 5 runs (18 atoms, 7×7×7 k-mesh, spin-polarised): from 19 s (bands at 231 k-points) to 61 s (bands at 320 k-points) on 16 vCPUs, summing to 3.4 min.", "BoltzTraP2, band interpolation and Boltzmann transport, 3 runs (18 atoms, 9 bands): from 3 s (44 irreducible k-points) to 3 s (231 irreducible k-points) on 4 vCPUs (AMD EPYC), summing to 9 s.", "Together these used 55 vCPU-minutes."]}}